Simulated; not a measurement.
{"formula": "Cs2Sr2BiP", "space_group": "P4mm", "property": "Bader charges", "method": {"name": "r²SCAN+rVV10, with Bader's analysis of the density", "program": "our DFT code", "known_error": "In our tests on over 100 crystals, our DFT code's and VASP's mean charges of an element differed by 0.01 e in the median, and by about 0.3 e at most, in perchlorates, where our DFT code's match a calculation with all the electrons."}, "notes": ["A Bader charge is not an oxidation state: in a salt it's usually smaller, and in an alloy it also counts how the atoms share the space.", "Our own script averages the atoms' charges, and gives any maximum of the density on a bond between two like atoms of a non-metal or metalloid to those atoms.", "The values leave out spin–orbit coupling.", "The remaining notes are on the crystal's structure and ground state.", "Without spin–orbit coupling, the gap in r²SCAN+rVV10 of a compound of Pb, Bi or Po can be far wider than the real one, as it is in PbTe and Bi₂Te₃.", "With spin–orbit coupling a gap in r²SCAN+rVV10 is usually too narrow, so it needn't be nearer the real one than the gap without."], "values": {"mean_charges_e": {"Cs": 0.68, "Sr": 1.34, "Bi": -1.96, "P": -2.07}, "mean_basin_volumes_Å3": {"Cs": 45.4, "Sr": 22.9, "Bi": 67.3, "P": 55.0}}, "structure": {"cell": {"a": 5.513, "c": 8.573}, "sites": [["Cs", "1a", 0, 0, 0], ["Cs", "1b", 0.5, 0.5, 0.2484], ["Sr", "2c", 0.5, 0, 0.6511], ["Bi", "1a", 0, 0, 0.4305], ["P", "1b", 0.5, 0.5, 0.8115]], "relaxed_in": "r²SCAN+rVV10", "starting_structure": "a calculated one from the Open Quantum Materials Database"}, "ground_state": {"method": "r²SCAN+rVV10", "program": "our DFT code", "energy_above_hull_meV_per_atom": 36, "magnetic_order": "none"}, "run_times": {"this_property": ["Our DFT code, r²SCAN+rVV10 single point with Bader charges (6 atoms, 150 k-points): 27 s on 4 vCPUs (Intel Xeon)."]}}